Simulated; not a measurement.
{"formula": "ThC", "space_group": "Fm-3m", "property": "an error bar on a formation energy", "method": {"name": "BEEF-vdW's ensemble, starting from the crystal as relaxed in r²SCAN", "program": "VASP 6.6.1", "settings": {"compare": "elements"}, "run_in": "BEEF-vdW", "as_run": ["Energies in BEEF-vdW, by VASP. Each spread is one standard deviation over its ensemble of functionals, with the structures and densities held.", "The crystal was relaxed again in BEEF-vdW, and its volume fell by 0.3%."], "by_quantity": ["formation energy: BEEF-vdW, with its ensemble's spread"], "in_general": "The crystal, its elements and competing phases are relaxed in BEEF-vdW, which has an ensemble of variants (Wellendorff et al., 2012). All variants are GGAs with the same dispersion, so their spread misses shared errors. Of our 124 nonmagnetic compounds, 65% had a measured enthalpy within one spread. BEEF-vdW's formation enthalpies averaged 0.18 eV per atom too shallow for insulators, 0.12 for carbides, nitrides and borides, and about right for intermetallics. VASP gives the energies, their parts, forces and stresses, and ASE makes the ensemble's members from the parts. Our own scripts step the structures to their minima, take differences between phases, and work out the members' spread and shares."}, "notes": ["Energies in BEEF-vdW, by VASP. Each spread is one standard deviation over its ensemble of functionals, with the structures and densities held.", "It wasn't set against any competing phase."], "structure": {"cell": {"a": 5.364}, "sites": [["Th", "4a", 0, 0, 0], ["C", "4b", 0.5, 0.5, 0.5]], "relaxed_in": "r²SCAN", "starting_structure": "a calculated one from the Materials Project"}, "values": {"formation_energy_in_BEEF-vdW_in_eV_per_atom": -0.318, "spread_of_the_formation_energy_over_BEEF-vdW's_ensemble_in_eV_per_atom": 0.2}, "notes_on_the_results": {"notes": ["The crystal was relaxed again in BEEF-vdW, and its volume fell by 0.3%.", "Formation energy: −0.318 eV per atom, with a spread of 0.200, from fcc Th (space group Fm-3m) and graphite (space group P6_3/mmc)."], "on_the_method": {"uncertainty_of_the_calculation": {"formation energy": "0.2 eV per atom"}}}, "run_times": {"this_calculation": ["VASP, BEEF-vdW single point (2 atoms, 5×5×5 k-mesh, light settings): 9 s on 16 vCPUs (AMD EPYC).", "The learned potential PET-OMat, finite-difference Hessian to precondition DFT's relaxation, 2 runs (2 atoms): 8 to 9 s each on 4 vCPUs (AMD EPYC).", "VASP, BEEF-vdW relaxation, 2 runs (2 atoms, 3 steps): 40 s (11×11×11 k-mesh) and 63 s (14×14×14 k-mesh) on 16 vCPUs (AMD EPYC).", "VASP, BEEF-vdW single point with its error ensemble, 3 runs: from 16 s (1 atom, 15×15×15 k-mesh) to 32 s (4 atoms, 3,872 k-points) on 16 vCPUs (AMD EPYC), summing to 72 s.", "Together these used 50 vCPU-minutes."]}}